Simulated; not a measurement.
{"material": "amorphous SiO₂/largely crystalline HfO₂ with an oxide layer of 75% Mo and 25% Sc", "family": "dipole layers between amorphous silica and largely crystalline hafnia", "design": {"dopant": "Sc", "codopant": "Mo", "share": 75}, "added_cations_1e14_per_cm2": {"Mo": 5.44, "Sc": 1.81}, "method": "Learned potentials made this structure. NEP89 quenched the two films, and PET-MAD relaxed them, and then, with every mass set to 25 u, melted the middle of the stack at 5000 K, held it at 3200 K for 4.5 ps, cooled it to 1400 K in 9 ps and then to 100 K, and relaxed it. r²SCAN at 500 eV (PAW, Γ point, dipole correction) then relaxed it for up to 12 steps, towards 0.12 eV/Å. Atoms tagged 0 stayed where the potentials put them, and those tagged 2 moved as one body. The undoped stacks' and crystalline oxides' values were calculated beforehand in the DFT code, with the same PAW files. A threshold shift is the vacuum step of a blank, which is the same stack with a layer of HfO₂, less this stack's.", "check_against_measurements": "This method missed its check: for six elements, differences between mean shifts were 0.32 V off, where 0.25 was allowed and predicting no change gives 0.44. That supports a large change's direction, and not its size. The other quantities are unchecked. No measured shift was compared for Mo. Measured with Sc alone, in other stacks: −0.05 V for a whole film of its oxide, with fixed charge taken out (Adachi et al., ECS Transactions 11(4), 157, 2007).", "limits": "There is no silicon channel, gate metal or fixed charge, and the layer was put at the interface by hand. The potentials have no explicit long-range electrostatics. PET-MAD's energies favour large dipoles more than r²SCAN's do, so it probably exaggerates differences between layers. The slab's free faces can set its gap. The melt's height is fixed by an assumed volume for each oxide, which the added thickness mostly repeats.", "note": "This is one small glass. Its step scatters from glass to glass by 0.6 to 1.2 V, depending on the layer, so only the mean of many is a prediction. A state's shares are as the DFT code divides it among the atoms, and another division would give other shares.", "zero_of_the_shifts": "The blank only adds HfO₂ to HfO₂, which should shift nothing, yet its vacuum step lies 0.26 ± 0.05 V from that of the stack with no layer, for an unknown cause. So the zero of these shifts is unsure by about that much, and those from the blank were mostly more negative than the measured ones. This layer's mean shift is negative from the blank and positive from the stack with no layer, so the calculation doesn't show which way it moves a threshold.", "threshold_shift_of_all_cells_V": {"mean": -0.142, "standard_error": 0.07, "cells": 127, "mean_from_the_stack_with_no_layer": 0.121}, "r2SCAN": {"vacuum_step_hafnia_less_silica_eV": -0.324, "slab_gap_eV": 2.178, "highest_filled_state_shares": {"Si": 0.0, "O": 0.95, "Hf": 0.05, "Mo": 0.0, "Sc": 0.0}, "lowest_empty_state_shares": {"Si": 0.0, "O": 0.39, "Hf": 0.05, "Mo": 0.56, "Sc": 0.01}, "threshold_shift_V": -1.758, "largest_force_left_eV_per_angstrom": 1.04, "dopants": {"Mo": {"effective_coordination_number": 4.12, "oxygen_bond_angstrom": 1.788, "share_of_its_oxygens_on_Si": 0.26, "share_of_its_oxygens_on_Hf": 0.48}, "Sc": {"effective_coordination_number": 4.81, "oxygen_bond_angstrom": 2.096, "share_of_its_oxygens_on_Si": 0.18, "share_of_its_oxygens_on_Hf": 0.55}}, "Si_O_Si_bridges": 41, "oxygens_on_one_Si": 13, "O_O_bonds": 0}, "structure_from_the_learned_potentials": {"cell_angstrom": [10.5, 10.5, 30.0], "elements": "Si Si Si O O Si O Si O O O O O Si O Si O Si O O O Si O O Si O O O O O Si Si Si O Si Si O Si O O O O Si O Si O O O O O Si Si O O O Si Si O O O Si O O Si O O O O O O O O Hf O O O Hf O O O O O O O O O O O Hf Hf O O O O Hf O Hf Hf Hf Hf Hf O O O O Hf O Hf O Hf Hf O O O O Hf O O Hf O Hf Hf Hf O O Hf Hf O Hf Hf O O O O Hf O O O O O O O O O O O O O O O O O O Mo O O O O O Mo Mo Sc O Mo O O Sc O Mo O Mo O O", "tags": "10000010011110101010001000001111110011000001101000111111111011110110100012221221221222211111122111212121121212221121112221122111221221211122122111111111111111111111111111111", "positions_angstrom": [[4.674, 6.359, 11.741], [4.351, 6.326, 8.688], [2.448, 8.462, 7.84], [2.838, 4.144, 6.0], [7.627, 9.33, 5.142], [5.653, 1.527, 7.589], [4.867, 0.987, 8.889], [7.677, 0.293, 5.836], [6.146, 0.677, 6.27], [2.038, 8.923, 12.668], [8.393, 7.368, 12.126], [4.044, 6.231, 10.255], [5.714, 7.614, 11.774], [7.079, 5.138, 5.942], [7.424, 9.541, 11.009], [1.261, 4.443, 6.249], [1.646, 3.636, 10.438], [0.442, 7.311, 6.19], [5.505, 2.509, 13.291], [1.574, 8.473, 6.456], [0.241, 3.421, 5.448], [9.214, 2.897, 5.764], [9.236, 9.848, 15.921], [8.537, 1.519, 5.105], [8.112, 7.9, 5.772], [5.745, 7.101, 8.53], [7.882, 7.853, 7.393], [10.353, 6.924, 7.641], [2.27, 1.885, 8.428], [9.704, 0.038, 11.772], [10.49, 7.759, 9.1], [8.859, 10.133, 10.453], [8.997, 6.346, 11.027], [10.408, 6.749, 10.35], [7.291, 6.694, 8.382], [4.309, 4.074, 6.678], [7.951, 0.948, 13.651], [9.42, 1.055, 13.028], [3.362, 9.729, 8.188], [4.557, 2.524, 6.99], [8.149, 4.062, 5.38], [8.451, 0.153, 7.254], [8.473, 1.536, 8.122], [9.495, 8.997, 9.474], [3.287, 0.662, 8.969], [7.405, 5.312, 7.534], [1.459, 8.41, 9.107], [3.285, 7.091, 7.754], [7.002, 2.208, 8.192], [9.685, 7.836, 5.338], [7.108, 8.385, 12.147], [0.031, 0.252, 15.648], [7.936, 6.42, 9.8], [3.356, 6.582, 12.646], [9.684, 2.59, 12.607], [9.159, 4.053, 13.005], [6.002, 4.011, 13.386], [8.844, 1.04, 9.61], [2.502, 9.924, 19.214], [4.376, 4.826, 8.113], [2.344, 7.511, 13.473], [5.432, 5.021, 12.242], [1.106, 6.785, 14.105], [1.629, 3.326, 8.958], [0.984, 4.418, 7.869], [2.908, 0.336, 10.504], [5.95, 7.3, 15.981], [9.368, 2.627, 7.362], [2.288, 1.3, 13.03], [7.318, 6.586, 5.207], [1.026, 5.926, 5.612], [5.529, 4.662, 5.752], [3.845, 8.333, 19.68], [3.652, 6.451, 23.072], [6.14, 1.205, 24.831], [3.652, 9.95, 23.074], [6.728, 10.337, 18.063], [6.182, 6.451, 22.874], [0.935, 6.447, 22.895], [2.946, 3.136, 19.514], [6.139, 4.702, 24.829], [3.34, 1.197, 24.892], [7.737, 2.044, 20.763], [8.579, 8.199, 24.895], [0.894, 4.698, 24.852], [6.14, 8.208, 24.824], [8.909, 2.944, 23.08], [5.99, 2.143, 15.992], [9.125, 1.213, 19.503], [3.71, 1.223, 19.511], [2.318, 8.261, 21.11], [2.185, 5.06, 20.567], [4.588, 4.1, 17.598], [6.181, 9.958, 22.87], [2.191, 6.448, 24.475], [0.187, 1.687, 16.518], [6.031, 6.228, 20.749], [3.152, 5.092, 18.72], [10.027, 1.196, 23.375], [1.414, 8.782, 17.676], [7.432, 9.949, 24.459], [7.937, 10.037, 19.826], [0.936, 9.949, 22.894], [5.024, 10.074, 19.118], [5.031, 4.476, 21.228], [2.191, 2.947, 24.474], [6.276, 10.085, 16.069], [10.024, 4.696, 23.377], [10.177, 8.343, 21.194], [7.432, 6.449, 24.462], [2.191, 9.948, 24.475], [8.909, 9.947, 23.078], [9.846, 5.114, 16.851], [4.893, 1.521, 21.239], [6.184, 2.947, 22.872], [1.265, 3.153, 20.759], [10.273, 2.984, 19.354], [2.214, 1.248, 20.913], [7.432, 2.945, 24.461], [3.339, 8.198, 24.891], [4.77, 4.701, 23.356], [1.14, 9.982, 20.839], [0.991, 6.663, 20.737], [0.936, 2.942, 22.893], [3.655, 2.95, 23.076], [7.651, 8.693, 15.579], [8.858, 8.299, 19.453], [7.377, 4.335, 17.257], [4.77, 8.202, 23.353], [4.772, 1.2, 23.355], [7.003, 8.934, 13.664], [0.895, 8.2, 24.852], [8.578, 4.695, 24.893], [7.223, 4.434, 20.139], [10.025, 8.198, 23.377], [10.493, 9.727, 18.923], [2.21, 7.082, 18.898], [5.062, 7.999, 21.203], [0.896, 1.2, 24.852], [8.582, 1.195, 24.894], [0.633, 7.358, 16.564], [8.909, 6.448, 23.083], [3.338, 4.7, 24.89], [4.712, 6.452, 19.175], [7.616, 4.086, 13.481], [3.629, 8.606, 17.382], [2.47, 2.849, 15.14], [5.566, 4.66, 14.878], [3.422, 8.12, 14.62], [4.591, 10.368, 13.003], [0.053, 0.634, 14.102], [10.137, 6.62, 19.19], [10.244, 1.012, 21.221], [4.215, 7.49, 16.106], [1.376, 9.988, 16.137], [10.232, 4.808, 21.182], [3.011, 1.524, 17.495], [3.443, 6.034, 16.563], [1.748, 4.195, 17.434], [5.935, 3.815, 16.488], [10.231, 6.095, 15.503], [9.136, 4.852, 19.417], [7.751, 6.875, 20.152], [2.994, 10.486, 12.315], [7.729, 8.56, 17.723], [7.95, 1.356, 17.951], [6.131, 0.865, 14.227], [10.051, 4.701, 14.202], [1.841, 2.575, 16.667], [8.736, 6.958, 15.179], [6.182, 2.892, 20.707], [9.207, 4.9, 11.632], [5.61, 2.346, 19.112]]}, "structure_after_r2SCAN": {"cell_angstrom": [10.5, 10.5, 30.0], "elements": "Si Si Si O O Si O Si O O O O O Si O Si O Si O O O Si O O Si O O O O O Si Si Si O Si Si O Si O O O O Si O Si O O O O O Si Si O O O Si Si O O O Si O O Si O O O O O O O O Hf O O O Hf O O O O O O O O O O O Hf Hf O O O O Hf O Hf Hf Hf Hf Hf O O O O Hf O Hf O Hf Hf O O O O Hf O O Hf O Hf Hf Hf O O Hf Hf O Hf Hf O O O O Hf O O O O O O O O O O O O O O O O O O Mo O O O O O Mo Mo Sc O Mo O O Sc O Mo O Mo O O", "tags": "10000010011110101010001000001111110011000001101000111111111011110110100012221221221222211111122111212121121212221121112221122111221221211122122111111111111111111111111111111", "positions_angstrom": [[4.641, 6.444, 11.771], [4.351, 6.326, 8.688], [2.448, 8.462, 7.84], [2.838, 4.144, 6.0], [7.627, 9.33, 5.142], [5.653, 1.527, 7.589], [4.883, 0.974, 8.886], [7.677, 0.293, 5.836], [6.146, 0.677, 6.27], [2.0, 9.212, 12.827], [8.425, 7.267, 12.137], [4.103, 6.156, 10.268], [5.757, 7.618, 11.725], [7.079, 5.138, 5.942], [7.483, 9.502, 11.06], [1.261, 4.443, 6.249], [1.28, 3.475, 10.44], [0.442, 7.311, 6.19], [5.439, 2.678, 13.563], [1.574, 8.473, 6.456], [0.241, 3.421, 5.448], [9.214, 2.897, 5.764], [9.114, 9.806, 15.95], [8.537, 1.519, 5.105], [8.112, 7.9, 5.772], [5.745, 7.101, 8.53], [7.882, 7.853, 7.393], [10.353, 6.924, 7.641], [2.281, 1.877, 8.454], [9.69, 0.104, 11.835], [10.504, 7.728, 9.128], [8.89, 10.14, 10.505], [8.983, 6.28, 10.981], [10.42, 6.677, 10.349], [7.291, 6.694, 8.382], [4.309, 4.074, 6.678], [7.884, 0.967, 13.712], [9.368, 1.093, 13.111], [3.362, 9.729, 8.188], [4.557, 2.524, 6.99], [8.149, 4.062, 5.38], [8.451, 0.153, 7.254], [8.473, 1.536, 8.122], [9.566, 9.001, 9.544], [3.304, 0.655, 8.99], [7.405, 5.312, 7.534], [1.481, 8.365, 9.118], [3.285, 7.091, 7.754], [7.002, 2.208, 8.192], [9.685, 7.836, 5.338], [7.162, 8.323, 12.172], [-0.078, 0.211, 15.747], [7.943, 6.553, 9.784], [3.279, 6.902, 12.497], [9.636, 2.632, 12.701], [9.079, 4.124, 12.813], [5.994, 4.165, 13.593], [8.841, 1.017, 9.607], [2.258, 9.843, 19.328], [4.376, 4.826, 8.113], [2.387, 7.763, 13.504], [5.273, 5.17, 12.537], [1.164, 7.014, 14.147], [1.499, 3.26, 8.961], [0.984, 4.418, 7.869], [3.002, 0.343, 10.545], [5.846, 7.305, 16.201], [9.368, 2.627, 7.362], [2.24, 1.598, 12.967], [7.318, 6.586, 5.207], [1.026, 5.926, 5.612], [5.529, 4.662, 5.752], [3.592, 8.247, 19.794], [3.316, 6.358, 23.198], [5.803, 1.112, 24.957], [3.316, 9.857, 23.2], [6.514, 10.219, 18.159], [5.845, 6.358, 23.0], [0.598, 6.354, 23.021], [2.683, 3.019, 19.696], [5.802, 4.609, 24.954], [3.004, 1.104, 25.018], [7.41, 1.94, 20.874], [8.243, 8.106, 25.02], [0.558, 4.604, 24.977], [5.803, 8.114, 24.95], [8.572, 2.851, 23.206], [6.079, 2.318, 16.185], [8.809, 1.172, 19.666], [3.426, 1.124, 19.62], [2.015, 8.16, 21.21], [1.891, 4.934, 20.767], [4.534, 4.173, 17.728], [5.845, 9.865, 22.996], [1.855, 6.355, 24.601], [0.023, 1.605, 16.673], [5.758, 6.155, 20.909], [2.986, 4.964, 19.009], [9.69, 1.103, 23.501], [1.193, 8.624, 17.756], [7.096, 9.856, 24.585], [7.694, 9.918, 19.914], [0.6, 9.856, 23.02], [4.783, 9.989, 19.193], [4.65, 4.414, 21.295], [1.854, 2.854, 24.6], [6.188, 10.102, 16.102], [9.687, 4.603, 23.503], [9.868, 8.217, 21.316], [7.096, 6.356, 24.588], [1.854, 9.855, 24.601], [8.572, 9.854, 23.204], [10.096, 4.749, 16.18], [4.573, 1.414, 21.373], [5.847, 2.854, 22.998], [0.953, 3.026, 20.892], [9.972, 2.903, 19.487], [1.912, 1.133, 21.024], [7.095, 2.852, 24.587], [3.003, 8.105, 25.017], [4.434, 4.608, 23.481], [0.855, 9.863, 20.949], [0.697, 6.547, 20.852], [0.6, 2.849, 23.018], [3.318, 2.856, 23.202], [7.543, 8.627, 15.639], [8.621, 8.185, 19.53], [7.395, 4.401, 17.759], [4.433, 8.109, 23.479], [4.435, 1.107, 23.481], [7.028, 8.815, 13.696], [0.559, 8.107, 24.978], [8.242, 4.602, 25.018], [6.957, 4.363, 20.601], [9.688, 8.105, 23.503], [10.288, 9.505, 19.021], [1.984, 6.921, 19.037], [4.76, 7.931, 21.34], [0.559, 1.107, 24.978], [8.245, 1.102, 25.019], [0.421, 7.234, 16.614], [8.573, 6.355, 23.208], [3.002, 4.607, 25.016], [4.502, 6.403, 19.306], [7.596, 4.189, 13.458], [3.396, 8.462, 17.496], [2.195, 2.946, 15.268], [5.785, 4.798, 15.144], [3.51, 8.232, 14.636], [4.535, 10.604, 13.148], [-0.013, 0.674, 14.213], [9.87, 6.481, 19.281], [9.951, 0.917, 21.335], [4.101, 7.469, 16.169], [1.217, 9.875, 16.245], [9.916, 4.729, 21.326], [2.784, 1.554, 17.572], [3.349, 5.964, 16.356], [1.634, 4.214, 17.68], [6.007, 3.949, 16.775], [10.233, 6.133, 15.248], [8.725, 4.821, 19.644], [7.459, 6.729, 20.152], [2.974, 10.731, 12.395], [7.592, 8.51, 17.769], [7.656, 1.28, 18.091], [6.102, 1.018, 14.437], [10.034, 5.139, 13.62], [1.6, 2.634, 16.801], [8.624, 6.881, 15.259], [5.849, 2.802, 20.897], [8.933, 4.726, 11.315], [5.302, 2.331, 19.279]]}, "run_times": ["melt and quench of 2 cells with the learned potential PET-MAD, 64 runs (173 atoms): 3,276 to 6,754 s each on 4 vCPUs (AMD EPYC).", "r²SCAN relaxation, 128 runs (173 atoms): 110 to 1,056 s each on 16 vCPUs (AMD EPYC, Intel Xeon).", "HSE06 single point, 4 runs (173 atoms): 512 to 878 s each on 16 vCPUs (AMD EPYC, Intel Xeon)."]}